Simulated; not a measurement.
{"reaction": "Zr(OMe)3(OEt) → Zr(OH)(OMe)3 + C2H4", "what": "Loss of an alkene from OEt in ethoxotrimethoxozirconium, in the gas", "ligands": {"OMe": "methoxo", "OEt": "ethoxo", "OH": "hydroxo"}, "about": "Each species is calculated as one uncharged molecule in vacuum, in its lowest form found, whatever its form in a real solid, liquid or vapour. Molecules are chosen to fill series, and some have never been made.", "series": ["Loss of an alkene from OEt in M(OMe)3(OEt), in the gas", "Loss of an alkene from X in Zr(OMe)3X, in the gas", "Loss of an alkene from OEt in Zr(OEt)Z3, in the gas"], "method": {"program": "The DFT code, in Gaussian basis sets, with all electrons and scalar relativity (X2C).", "structures": "Shapes, conformers and spins were searched with the learned potential OrbMol-v2. The lowest few of each spin were then relaxed in PBE0-D3(BJ), which also gave the harmonic vibrations. That used x2c-TZVPPall on C and H, and the energies' basis on other atoms.", "energies": "Single points on those structures, each with a search for lower electronic states, in x2c-TZVPPall (quadruple zeta from K on) with added diffuse functions, and with no counterpoise correction. Open shells are unrestricted, and so is a singlet where that lowers it. Each species has the spin that is lowest in ωB97M-V, which is the main method. ωB97M(2) is a double hybrid.", "CCSD(T)": "On restricted Hartree–Fock orbitals, in x2c-TZVPPall, plus MP2's change on going to x2c-QZVPPall with added diffuse functions. Hf to Hg instead have cc-pwCVTZ-PP and cc-pwCVQZ-PP, with core potentials. The valence is correlated, with any shells just under it, and the rest is frozen. It isn't extrapolated to a complete basis.", "thermal_terms": "An ideal gas at 1 bar, of rigid rotors with PBE0-D3(BJ)'s unscaled harmonic vibrations. The entropy of modes under about 100 cm⁻¹ is damped by Grimme's formula. Only one conformer counts, so entropies and free energies of floppy molecules are rough. All the methods share these terms, and the spin–orbit shift.", "charges_and_bond_orders": "Intrinsic charges and spin populations come from the DFT code's own form of intrinsic atomic orbitals, and bond orders are Wiberg–Mayer indices in similar orbitals.", "spin_orbit_coupling": "Its shift is that of self-consistent two-component PBE0, in a triple-zeta basis with spin–orbit core potentials on heavy atoms. A light degenerate radical has its first-order lowering instead, and a free F, Cl or Br atom has its hydride's shift plus that lowering (an atom's from the DFT code's built-in PBE atom)."}, "check_against_measurements": "This kind of step is unchecked, as the check had no such case. On 16 measured enthalpies of reductive elimination (of H2, CH4, SiH4 or a halogen, mostly from groups 13 and 14), ωB97M-V is off by a mean of 11 kJ/mol (3.7%), and passes the marks that were set beforehand.", "check_of_the_search": "Of 139 random reactions that were searched again, with 2.5 times the effort and other random starts, 0 of 263 species and 2 of 32 saddles came out over 4 kJ/mol lower. The largest fall in a barrier was 41 kJ/mol (13%). The reaction enthalpies moved by a mean of 0.1 kJ/mol (0.04%). That leaves out 1 whose repeat hadn't ended.", "products_less_reactants": {"enthalpy_at_298_K_kJ_per_mol": {"ωB97M-V": 60.8, "PBE0-D3(BJ)": 76.4, "r²SCAN-D4": 69.6, "ωB97M(2)": 64.3, "CCSD(T)": 59.2}, "agreement": "The 5 values agree on its sign. They span 17 kJ/mol, or 28% of ωB97M-V's.", "its_parts_kJ_per_mol": {"ωB97M-V electronic energy": 74.6, "spin–orbit shift": 0.0, "PBE0-D3(BJ) zero-point energy": -18.8, "heating to 298 K": 5.1}, "PBE0-D3(BJ)_entropy_at_298_K_J_per_mol_K": 169, "ωB97M-V_Gibbs_energy_at_1_bar_kJ_per_mol": {"298 K": 10, "500 K": -26, "700 K": -62}, "D3(BJ)_dispersion's_part_of_PBE0's_value_kJ_per_mol": 7.6}, "barrier": {"path": "One step, in the reactant's spin, in which a hydrogen moves from the alkyl group's second carbon to the ligand's donor atom, whose bond to that group breaks. No other mechanism was searched, and one may be faster.", "search": "It's the lowest found in 48 tries with the learned potential OrbMol-v2, refined in PBE0-D3(BJ). Only the potential's own saddle, which lies close by, was followed downhill to both sides.", "check_against_measurements": "This kind of step is unchecked, as the check had no such case. A check on 9 measured activation energies (of β-hydride elimination from alkyls of B, Al and Ga, and of the decay of SiH4, Si2H6 and GeH4) missed its marks, as only 5 gave a saddle in PBE0. With ωB97M-V added for such saddles, 9 of the same cases give one, and ωB97M-V is off by a mean of 10 kJ/mol (6.3%), and most on Si2H6, whose saddle lies under its products. Its changes between like molecules are 83% off, and too few are clear for a verdict.", "from_the_separate_reactants_to_the_saddle_without_tunnelling": {"enthalpy_at_298_K_kJ_per_mol": {"ωB97M-V": 276.4, "PBE0-D3(BJ)": 272.1, "r²SCAN-D4": 256.9, "ωB97M(2)": 276.2, "CCSD(T)": 279.1}, "agreement": "The 5 values agree on its sign. They span 22 kJ/mol, or 8% of ωB97M-V's.", "its_parts_kJ_per_mol": {"ωB97M-V electronic energy": 298.2, "spin–orbit shift": 0.0, "PBE0-D3(BJ) zero-point energy": -22.3, "heating to 298 K": 0.5}, "PBE0-D3(BJ)_entropy_at_298_K_J_per_mol_K": 12, "ωB97M-V_Gibbs_energy_at_1_bar_kJ_per_mol": {"298 K": 273, "500 K": 270, "700 K": 267}, "D3(BJ)_dispersion's_part_of_PBE0's_value_kJ_per_mol": -0.2}, "saddle_in_PBE0-D3(BJ)": {"imaginary_wavenumber_cm⁻¹": 1980, "breaking": [{"bond": "C–H", "length_Å": 1.41, "order": 0.38}, {"bond": "O–C", "length_Å": 1.854, "order": 0.48}], "forming": [{"bond": "O–H", "length_Å": 1.247, "order": 0.38}], "moving_hydrogen's_intrinsic_charge_e": 0.35, "centre's_intrinsic_charge_e": 1.61, "atoms_Å": "Zr 0.000 0.000 0.000; C -1.278 -1.234 2.786; O -0.773 -0.638 1.642; H -0.473 -1.662 3.393; H -1.812 -0.500 3.398; H -1.978 -2.038 2.532; C -1.153 -1.738 -2.572; O -0.668 -0.996 -1.507; H -1.641 -1.090 -3.308; H -0.342 -2.274 -3.076; H -1.887 -2.476 -2.231; C 3.288 -0.342 0.060; O 1.924 -0.103 0.029; H 3.847 0.600 0.034; H 3.600 -0.946 -0.799; H 3.572 -0.878 0.973; C -1.037 4.248 -0.286; C -0.134 3.498 -1.066; O -0.499 1.894 -0.212; H -1.107 2.915 0.167; H -0.639 4.893 0.487; H -1.977 4.548 -0.732; H -0.399 3.180 -2.067; H 0.929 3.521 -0.861"}}, "rates": {"method": "Transition-state theory for this one path, with no tunnelling or recrossing. It's capped where the step or its reverse would outrun the collisions of hard spheres 5 Å across. It's the forward rate alone, in the high-pressure limit, so a small molecule at a reactor's pressure can be far slower, and a surface far faster. The rates aren't checked against measurements, and an error of 10 kJ/mol changes one 8-fold at 300 °C. The methods share their entropies, whose error can be tenfold too, and isn't in the spread.", "200 °C": {"log10_of_the_rate_per_s": {"ωB97M-V": -16.9, "PBE0-D3(BJ)": -16.4, "r²SCAN-D4": -14.7, "ωB97M(2)": -16.9, "CCSD(T)": -17.2}, "spread_across_methods_in_powers_of_ten": 2.4, "in_ωB97M-V": {"set_by": "the saddle", "ΔH_kJ_per_mol": 277, "log10_of_the_prefactor_of_exp(−ΔH/RT)_per_s": 13.8}}, "300 °C": {"log10_of_the_rate_per_s": {"ωB97M-V": -11.4, "PBE0-D3(BJ)": -11.0, "r²SCAN-D4": -9.7, "ωB97M(2)": -11.4, "CCSD(T)": -11.7}, "spread_across_methods_in_powers_of_ten": 2.0, "in_ωB97M-V": {"set_by": "the saddle", "ΔH_kJ_per_mol": 278, "log10_of_the_prefactor_of_exp(−ΔH/RT)_per_s": 13.9}}, "400 °C": {"log10_of_the_rate_per_s": {"ωB97M-V": -7.6, "PBE0-D3(BJ)": -7.3, "r²SCAN-D4": -6.1, "ωB97M(2)": -7.6, "CCSD(T)": -7.8}, "spread_across_methods_in_powers_of_ten": 1.7, "in_ωB97M-V": {"set_by": "the saddle", "ΔH_kJ_per_mol": 278, "log10_of_the_prefactor_of_exp(−ΔH/RT)_per_s": 14.0}}}, "species": [{"species": "Zr(OMe)3(OEt)", "name": "ethoxotrimethoxozirconium", "formula": "C5H14O4Zr", "spin": "singlet", "starts_relaxed": {"by the learned potential": 40, "by DFT, until clearly higher": 3}, "in_PBE0-D3(BJ)": {"bonds_to_the_centre": [{"ligand": "OMe", "count": 3, "distances_Å": {"Zr–O": 1.926}, "bond_order": 0.95, "relaxed_force_constant_N_per_m": 377, "ligand's_intrinsic_charge_e": -0.4}, {"ligand": "OEt", "count": 1, "distances_Å": {"Zr–O": 1.925}, "bond_order": 0.95, "relaxed_force_constant_N_per_m": 373, "ligand's_intrinsic_charge_e": -0.4}], "angles_degrees": {"O–Zr–O": [109, 110]}, "centre's_charge_e": {"intrinsic": 1.61, "Bader": 2.65}, "dipole_moment_D": 0.15, "highest_filled_level_eV": -7.48, "orbital_gap_eV": 7.21, "zero_point_energy_kJ_per_mol": 508.4, "entropy_at_298_K_J_per_mol_K": 568, "strongest_harmonic_infrared_bands_[cm⁻¹,km/mol]": [[521, 283], [1204, 706], [1214, 1422], [3001, 472], [3066, 242]], "atoms_Å": "Zr 0.000 0.000 0.000; C -1.554 -0.759 2.823; O -0.902 -0.450 1.641; H -0.881 -1.277 3.515; H -1.917 0.149 3.317; H -2.415 -1.410 2.634; C -1.432 -1.608 -2.515; O -0.829 -0.934 -1.465; H -1.598 -0.936 -3.364; H -0.805 -2.439 -2.856; H -2.401 -2.017 -2.211; C 3.195 -0.840 0.207; O 1.854 -0.507 0.120; H 3.820 0.059 0.233; H 3.504 -1.443 -0.655; H 3.395 -1.419 1.115; C -0.966 3.494 -1.883; C -0.240 3.255 -0.577; O -0.122 1.899 -0.296; H -1.973 3.073 -1.846; H -1.048 4.564 -2.087; H -0.431 3.025 -2.711; H 0.760 3.703 -0.619; H -0.777 3.748 0.243"}}, {"species": "Zr(OH)(OMe)3", "name": "hydroxotrimethoxozirconium", "formula": "C3H10O4Zr", "spin": "singlet", "starts_relaxed": {"by the learned potential": 32, "by DFT, until clearly higher": 1}, "in_PBE0-D3(BJ)": {"bonds_to_the_centre": [{"ligand": "OH", "count": 1, "distances_Å": {"Zr–O": 1.933}, "bond_order": 0.95, "relaxed_force_constant_N_per_m": 285, "ligand's_intrinsic_charge_e": -0.44}, {"ligand": "OMe", "count": 3, "distances_Å": {"Zr–O": 1.922}, "bond_order": 0.96, "relaxed_force_constant_N_per_m": 379, "ligand's_intrinsic_charge_e": -0.4}], "angles_degrees": {"O–Zr–O": [109, 110]}, "centre's_charge_e": {"intrinsic": 1.63, "Bader": 2.67}, "dipole_moment_D": 0.17, "highest_filled_level_eV": -7.56, "orbital_gap_eV": 7.26, "zero_point_energy_kJ_per_mol": 355.4, "entropy_at_298_K_J_per_mol_K": 518, "strongest_harmonic_infrared_bands_[cm⁻¹,km/mol]": [[523, 290], [681, 234], [1214, 1438], [3003, 367], [3069, 238]], "atoms_Å": "Zr 0.000 0.000 0.000; O -0.600 0.401 -1.793; H -0.976 0.635 -2.633; C -1.207 -2.929 0.950; O -0.699 -1.703 0.552; H -1.885 -2.811 1.802; H -1.764 -3.402 0.134; H -0.400 -3.607 1.248; C 3.306 -0.100 0.062; O 1.922 -0.058 0.039; H 3.659 -1.041 0.498; H 3.711 0.725 0.658; H 3.714 -0.020 -0.951; C -1.051 2.319 2.110; O -0.618 1.355 1.215; H -1.636 3.090 1.597; H -1.682 1.875 2.887; H -0.201 2.806 2.600"}}, {"species": "C2H4", "name": "ethylene", "formula": "C2H4", "smiles": "C=C", "spin": "singlet"}], "run_times": ["search over shapes, conformers and spins, with the learned potential OrbMol-v2, 3 runs (6 to 24 atoms): 14 to 134 s each on 4 vCPUs (AMD EPYC).", "PBE0-D3(BJ) relaxations and vibrations, in the DFT code, 2 runs (18 to 24 atoms): 187 to 298 s each on 8 vCPUs (AMD EPYC).", "single points in four functionals, with PBE0's charges and bond orders, in the DFT code, 3 runs (18 to 24 atoms): 103 to 206 s each on 8 vCPUs (AMD EPYC).", "PBE0-D3(BJ) relaxations and vibrations, in the DFT code (6 atoms): 10 s on 4 vCPUs (AMD EPYC).", "single points in four functionals, with PBE0's charges and bond orders, in the DFT code (6 atoms): 17 s on 4 vCPUs (AMD EPYC).", "PBE0 single points without and with spin–orbit coupling, in the DFT code, 3 runs (18 to 24 atoms): 11 to 24 s each on 8 vCPUs (AMD EPYC).", "CCSD(T) in a triple-zeta basis, and MP2 in a quadruple-zeta one, in the DFT code, 2 runs (24 atoms): 31 to 32 s each on one H200.", "CCSD(T) in a triple-zeta basis, and MP2 in a quadruple-zeta one, in the DFT code (18 atoms): 526 s on 16 vCPUs (AMD EPYC).", "PBE0 single points without and with spin–orbit coupling, in the DFT code (6 atoms): 3 s on 4 vCPUs (AMD EPYC).", "CCSD(T) in a triple-zeta basis, and MP2 in a quadruple-zeta one, in the DFT code (6 atoms): 5 s on 4 vCPUs (AMD EPYC).", "search for the saddle point, with the learned potential OrbMol-v2 (24 atoms): 564 s on 4 vCPUs (AMD EPYC).", "PBE0-D3(BJ) saddle search and vibrations, in the DFT code (24 atoms): 320 s on 8 vCPUs (AMD EPYC)."]}